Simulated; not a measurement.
{"formula": "CaGa2TeO6", "space_group": "C2/c", "property": "electric field gradients and quadrupole couplings", "method": {"name": "r²SCAN", "program": "dft", "known_error": "In our tests on 74 crystals, 83 quadrupole couplings of various elements lay typically 10% from the measured ones, and within 25% four times in five, though small ones can be far off."}, "notes": ["The gradients are for atoms at rest. Vzz is the tensor's principal value of largest size. A coupling is the size of eQVzz/h, for the isotope's tabulated quadrupole moment Q (Stone, IAEA, INDC(NDS)-0833, 2021). A site's number counts its element's sites in the structure's order.", "Spin–orbit coupling is left out, which can move the gradients at and beside Te. In our tests it moved some heavy elements' by next to nothing, and Bi's in Bi₂Se₃ by over half.", "The remaining notes are on the crystal's structure and ground state.", "The gap in r²SCAN is typically 20 to 30% too narrow, by our tests."], "structure": {"cell": {"a": 10.372, "b": 9.229, "c": 5.845, "beta": 105.66}, "sites": [["Ca", "4e", 0, 0.0985, 0.25], ["Ga", "8f", 0.208, 0.4092, 0.2448], ["Te", "4e", 0, 0.7189, 0.25], ["O", "8f", 0.1032, 0.1244, 0.6601], ["O", "8f", 0.1189, 0.2503, 0.09], ["O", "8f", 0.1766, 0.4393, 0.5343]], "relaxed_in": "r²SCAN", "starting_structure": "a calculated one from the Alexandria database"}, "values": {"sites": {"Ca": {"Vzz_1e21_V_per_m2": 3.06, "asymmetry": 0.44, "isotope": "43Ca", "quadrupole_coupling_size_MHz": 3.02, "highest_NQR_line_MHz": 0.634}, "Ga": {"Vzz_1e21_V_per_m2": 6.49, "asymmetry": 0.7, "Vzz_axis": "at 68° to its shortest bond (to O)", "isotope": "69Ga", "quadrupole_coupling_size_MHz": 26.8, "highest_NQR_line_MHz": 14.5}, "Te": {"Vzz_1e21_V_per_m2": -38.3, "asymmetry": 0.54}, "O1": {"Vzz_1e21_V_per_m2": 10.8, "asymmetry": 0.5, "isotope": "17O", "quadrupole_coupling_size_MHz": 6.67, "highest_NQR_line_MHz": 1.91}, "O2": {"Vzz_1e21_V_per_m2": 7.63, "asymmetry": 0.53, "isotope": "17O", "quadrupole_coupling_size_MHz": 4.72, "highest_NQR_line_MHz": 1.35}, "O3": {"Vzz_1e21_V_per_m2": 8.95, "asymmetry": 0.65, "isotope": "17O", "quadrupole_coupling_size_MHz": 5.54, "highest_NQR_line_MHz": 1.55}}}, "ground_state": {"method": "r²SCAN", "program": "dft", "energy_above_hull_meV_per_atom": 84, "magnetic_order": "none"}, "notes_on_the_results": {"notes": ["By Löwdin's projections, Ga's p orbital along the axis of Vzz holds 0.43 electrons, and the two across it 0.43 each on average. These counts move charge from anions to cations, so they compare only between sites with like neighbours, and to about 0.03 electron. In our tests an imbalance of under 0.2 electron followed the gradient poorly."]}, "run_times": {"this_property": ["r²SCAN single point with electric field gradients (20 atoms, 144 k-points): 10 s on 16 vCPUs (AMD EPYC).", "r²SCAN single point (20 atoms, 144 k-points): 17 s on 16 vCPUs (Intel Xeon).", "Together these used 7.2 vCPU-minutes."]}}